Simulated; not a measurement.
{"formula": "Sc4PdGe3", "space_group": "Pmm2", "property": "band gap", "method": {"name": "HSE06, without phonons or spin–orbit coupling", "program": "dft", "known_error": "In our tests HSE06 closed several narrow gaps, of up to 0.3 eV, and an optical one of 0.75 eV. A zero can also be false where the real crystal has a lower symmetry."}, "values": {"band_gap_eV": 0.0}, "structure": {"cell": {"a": 3.898, "b": 3.868, "c": 10.189}, "sites": [["Sc", "1a", 0, 0, 0], ["Sc", "1b", 0, 0.5, 0.2778], ["Sc", "1c", 0.5, 0, 0.5029], ["Sc", "1d", 0.5, 0.5, 0.7772], ["Pd", "1a", 0, 0, 0.7263], ["Ge", "1b", 0, 0.5, 0.5506], ["Ge", "1c", 0.5, 0, 0.2292], ["Ge", "1d", 0.5, 0.5, 0.0546]], "relaxed_in": "r²SCAN", "starting_structure": "a guess, made by putting other elements into a known structure and scaling its cell"}, "ground_state": {"method": "r²SCAN", "program": "dft", "energy_above_hull_meV_per_atom": 71, "band_gap_eV": 0.0, "magnetic_order": "none"}, "run_times": {"this_property": ["HSE06 single point with band energies (8 atoms, 147 k-points, bands at 12 k-points): 38 s on 16 vCPUs (AMD EPYC)."]}}